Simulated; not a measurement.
{"formula": "Mg5Au2Zn", "space_group": "Pbam", "property": "electric field gradients and quadrupole couplings", "method": {"name": "r²SCAN", "program": "dft", "known_error": "These runs use's own PAW data, which differ from the ground state's."}, "notes": ["The gradients are for atoms at rest. Vzz is the tensor's principal value of largest size. A coupling is the size of eQVzz/h, for the isotope's tabulated quadrupole moment Q (Stone, IAEA, INDC(NDS)-0833, 2021). A site's number counts its element's sites in the structure's order.", "Spin–orbit coupling is left out, which can move the gradients at and beside Au. In our tests it moved some heavy elements' by next to nothing, and Bi's in Bi₂Se₃ by over half."], "caution": "Some of these results are doubtful; see the notes after them.", "structure": {"cell": {"a": 5.819, "b": 11.245, "c": 4.461}, "sites": [["Mg", "2a", 0, 0, 0], ["Mg", "4g", 0.1112, 0.2647, 0], ["Mg", "4h", 0.1731, 0.6114, 0.5], ["Au", "4h", 0.1546, 0.8644, 0.5], ["Zn", "2c", 0, 0.5, 0]], "relaxed_in": "r²SCAN", "starting_structure": "a calculated one from the Alexandria database"}, "values": {"sites": {"Mg1": {"Vzz_1e21_V_per_m2": -0.85, "asymmetry": 0.87, "isotope": "25Mg", "quadrupole_coupling_size_MHz": 4.1, "highest_NQR_line_MHz": 1.11}, "Mg2": {"Vzz_1e21_V_per_m2": 0.33, "asymmetry": 0.09, "isotope": "25Mg", "quadrupole_coupling_size_MHz": 1.58, "highest_NQR_line_MHz": 0.474}, "Mg3": {"Vzz_1e21_V_per_m2": -0.08, "asymmetry": 0.5, "isotope": "25Mg", "quadrupole_coupling_size_MHz": 0.396, "highest_NQR_line_MHz": 0.114}, "Au": {"Vzz_1e21_V_per_m2": -5.99, "asymmetry": 0.5, "Vzz_axis": "along c", "isotope": "197Au", "quadrupole_coupling_size_MHz": 79.2, "highest_NQR_line_MHz": 41.3}, "Zn": {"Vzz_1e21_V_per_m2": -2.86, "asymmetry": 0.92, "isotope": "67Zn", "quadrupole_coupling_size_MHz": 8.44, "highest_NQR_line_MHz": 2.26}}}, "ground_state": {"method": "r²SCAN", "program": "dft", "energy_above_hull_meV_per_atom": 60, "magnetic_order": "none"}, "notes_on_the_results": {"notes": ["At Au, a coarser mesh of k-points changes the gradient by 8%.", "By Löwdin's projections in the DFT code, Au's d orbitals hold 9.83 electrons, and dxy + dx²−y² − (dxz + dyz)/2 − dz² is 0.00, with z along the axis of Vzz. These counts move charge from anions to cations, so they compare only between sites with like neighbours, and to about 0.03 electron. A positive imbalance makes Vzz more positive, but uneven p orbitals, which aren't counted, often outweigh it.", "The gradient at Au is less sure than the known error says. Those of linear gold(I) were 11 to 38% too small, and those of square-planar gold(III) up to 1.9 mm/s off, most of all where the measured one is near zero.", "At Mg1, Mg2, Mg3 and Zn, a coarser mesh of k-points may change the gradient by up to a quarter, or by 0.04 × 10²¹ V/m² where it is small.", "Where the asymmetry is near 1, Vzz's sign and axis say little."]}, "run_times": {"this_property": ["r²SCAN single point with electric field gradients (16 atoms, 640 k-points): 79 s on 4 vCPUs (Intel Xeon).", "r²SCAN single point with electric field gradients on a coarser k-mesh as a check (16 atoms, 288 k-points): 72 s on 4 vCPUs (Intel Xeon).", "r²SCAN single point (16 atoms, 288 k-points): 28 s on 16 vCPUs (Intel Xeon).", "Together these used 18 vCPU-minutes."]}}